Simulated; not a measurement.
{"series": "Ions by the loss of OMe2 from Al(OMe2)X3, in the gas", "what_changes": "the ligand X", "about": "These values are gathered from the members' own records, and the series may have further members that aren't given here. A pair of members is compared in the methods that have both. The methods disagree on it if two put it in opposite orders, each by more than any stated margin, and it's otherwise too close to tell if one is within that margin. Signs are counted likewise. A percentage is null where the mean size is within the margin. Agreement between methods doesn't show that they're right.", "quantities": [{"quantity": "the threshold at 0 K of dissociative ionisation, in eV", "methods_and_checks": ["A threshold is the least energy that an electron has to bring for the parts at rest, with no barrier or resonance calculated, and a negative one means that the step gives out energy. Single points in PySCF, in a triple-zeta basis with diffuse functions (quadruple zeta for CCSD(T)), on ωB97X-D3(BJ) structures, with a shared spin–orbit shift and, unless the value is vertical, zero-point energy. A member may never have been made. Each ion has the lowest form that any start reached. Other isomers weren't searched for, and may lie lower. The check that follows covers only the members that are marked as within it. On 16 measured thresholds of dissociative ionisation (of halomethanes, three hydrides and three carbonyls), ωB97M-V is off by a mean of 0.25 eV (2.1%), which passes the limit of 3% that was set beforehand, as do its trends."], "members": [{"member": "e⁻ + AlH3(OMe2) → AlH3⁺ + Me2O + 2 e⁻ (X = H)", "ωB97M-V": 11.34, "PBE0-D3(BJ)": 11.17, "r²SCAN-D4": 11.17, "B2GP-PLYP-D3(BJ)": 11.29, "CCSD(T)": 11.46}, {"member": "e⁻ + AlMe3(OMe2) → AlMe3⁺ + Me2O + 2 e⁻ (X = Me)", "ωB97M-V": 9.73, "PBE0-D3(BJ)": 9.53, "r²SCAN-D4": 9.5, "B2GP-PLYP-D3(BJ)": 9.69, "CCSD(T)": 9.86}, {"member": "e⁻ + AlF3(OMe2) → AlF3⁺ + Me2O + 2 e⁻ (X = F)", "note": "ωB97M-V is 0.44 eV from CCSD(T) for this value, so the main value is unsure.", "ωB97M-V": 15.68, "PBE0-D3(BJ)": 15.45, "r²SCAN-D4": 15.3, "B2GP-PLYP-D3(BJ)": 15.93, "CCSD(T)": 16.11}, {"member": "e⁻ + AlBr3(OMe2) → AlBr3⁺ + Me2O + 2 e⁻ (X = Br)", "ωB97M-V": 11.79, "PBE0-D3(BJ)": 11.56, "r²SCAN-D4": 11.54, "B2GP-PLYP-D3(BJ)": 11.78, "CCSD(T)": 11.93}], "agreement": {"margin": 0.05, "all methods": {"on_each_member's_sign": {"agree": 4, "disagree": 0}, "on_each_pair's_order": {"agree": 6, "disagree": 0}}, "PBE0-D3(BJ) against ωB97M-V": {"on_each_member's_sign": {"agree": 4, "disagree": 0}, "on_each_pair's_order": {"agree": 6, "disagree": 0}, "mean_difference": -0.208, "mean_absolute_difference_as_percent_of_the_mean_size": 1.7, "mean_absolute_difference_in_changes_between_members_as_percent_of_their_mean_size": 1.1}, "r²SCAN-D4 against ωB97M-V": {"on_each_member's_sign": {"agree": 4, "disagree": 0}, "on_each_pair's_order": {"agree": 6, "disagree": 0}, "mean_difference": -0.257, "mean_absolute_difference_as_percent_of_the_mean_size": 2.1, "mean_absolute_difference_in_changes_between_members_as_percent_of_their_mean_size": 3.6}, "B2GP-PLYP-D3(BJ) against ωB97M-V": {"on_each_member's_sign": {"agree": 4, "disagree": 0}, "on_each_pair's_order": {"agree": 6, "disagree": 0}, "mean_difference": 0.0375, "mean_absolute_difference_as_percent_of_the_mean_size": 0.7, "mean_absolute_difference_in_changes_between_members_as_percent_of_their_mean_size": 5.1}, "CCSD(T) against ωB97M-V": {"on_each_member's_sign": {"agree": 4, "disagree": 0}, "on_each_pair's_order": {"agree": 6, "disagree": 0}, "mean_difference": 0.205, "mean_absolute_difference_as_percent_of_the_mean_size": 1.7, "mean_absolute_difference_in_changes_between_members_as_percent_of_their_mean_size": 5.1}}}, {"quantity": "the threshold at 0 K of dissociative attachment, with the electron on what remains, in eV", "methods_and_checks": ["A threshold is the least energy that an electron has to bring for the parts at rest, with no barrier or resonance calculated, and a negative one means that the step gives out energy. Single points in PySCF, in a triple-zeta basis with diffuse functions (quadruple zeta for CCSD(T)), on ωB97X-D3(BJ) structures, with a shared spin–orbit shift and, unless the value is vertical, zero-point energy. A member may never have been made. Each ion has the lowest form that any start reached. Other isomers weren't searched for, and may lie lower. Thresholds of attachment aren't checked against measurements."], "members": [{"member": "e⁻ + AlH3(OMe2) → AlH3⁻ + Me2O (X = H)", "ωB97M-V": 0.71, "PBE0-D3(BJ)": 0.46, "r²SCAN-D4": 0.44, "B2GP-PLYP-D3(BJ)": 0.7, "CCSD(T)": 0.63}, {"member": "e⁻ + AlMe3(OMe2) → AlMe3⁻ + Me2O (X = Me)", "ωB97M-V": 1.03, "PBE0-D3(BJ)": 0.78, "r²SCAN-D4": 0.78, "B2GP-PLYP-D3(BJ)": 0.96, "CCSD(T)": 0.91}, {"member": "e⁻ + AlF3(OMe2) → AlF3⁻ + Me2O (X = F)", "ωB97M-V": 0.68, "PBE0-D3(BJ)": 0.41, "r²SCAN-D4": 0.47, "B2GP-PLYP-D3(BJ)": 0.62, "CCSD(T)": 0.62}, {"member": "e⁻ + AlBr3(OMe2) → AlBr3⁻ + Me2O (X = Br)", "ωB97M-V": -0.08, "PBE0-D3(BJ)": -0.33, "r²SCAN-D4": -0.34, "B2GP-PLYP-D3(BJ)": -0.12, "CCSD(T)": -0.14}], "agreement": {"margin": 0.05, "all methods": {"on_each_member's_sign": {"agree": 4, "disagree": 0}, "on_each_pair's_order": {"agree": 5, "disagree": 0, "too_close_to_tell": 1}}, "PBE0-D3(BJ) against ωB97M-V": {"on_each_member's_sign": {"agree": 4, "disagree": 0}, "on_each_pair's_order": {"agree": 5, "disagree": 0, "too_close_to_tell": 1}, "mean_difference": -0.255, "mean_absolute_difference_as_percent_of_the_mean_size": 40.8, "mean_absolute_difference_in_changes_between_members_as_percent_of_their_mean_size": 1.8}, "r²SCAN-D4 against ωB97M-V": {"on_each_member's_sign": {"agree": 4, "disagree": 0}, "on_each_pair's_order": {"agree": 5, "disagree": 0, "too_close_to_tell": 1}, "mean_difference": -0.247, "mean_absolute_difference_as_percent_of_the_mean_size": 39.6, "mean_absolute_difference_in_changes_between_members_as_percent_of_their_mean_size": 5.7}, "B2GP-PLYP-D3(BJ) against ωB97M-V": {"on_each_member's_sign": {"agree": 4, "disagree": 0}, "on_each_pair's_order": {"agree": 5, "disagree": 0, "too_close_to_tell": 1}, "mean_difference": -0.045, "mean_absolute_difference_as_percent_of_the_mean_size": 7.2, "mean_absolute_difference_in_changes_between_members_as_percent_of_their_mean_size": 6.0}, "CCSD(T) against ωB97M-V": {"on_each_member's_sign": {"agree": 4, "disagree": 0}, "on_each_pair's_order": {"agree": 5, "disagree": 0, "too_close_to_tell": 1}, "mean_difference": -0.08, "mean_absolute_difference_as_percent_of_the_mean_size": 12.8, "mean_absolute_difference_in_changes_between_members_as_percent_of_their_mean_size": 6.0}}}]}